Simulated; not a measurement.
{"formula": "Ca2Pd3Sb2", "space_group": "C2/m", "property": "Mössbauer parameters", "of": {"nucleus": "121Sb"}, "method": {"name": "r²SCAN", "program": "dft", "known_error": "In our tests its isomer shifts missed 16 measured ones by 0.5 mm/s on average, and its quadrupole couplings missed 83 measured ones of various elements, three of them Sb's, by 10% in the median."}, "notes": ["The parameters are for atoms at rest. Velocities are for the γ ray of 37.13 keV. The coupling is eQVzz, for the ground level's tabulated quadrupole moment Q of −543 mb (Stone, IAEA, INDC(NDS)-0833, 2021).", "The isomer shift is against InSb, from the density at the nucleus by a straight line that is fitted to the measured shifts of 16 sites. In our tests that line put InSb itself at +0.47 mm/s, and not at zero. How well it ranks similar crystals hasn't been tested.", "Spin–orbit coupling is left out, which can move the gradients at and beside Sb. In our tests it moved some heavy elements' by next to nothing, and Bi's in Bi₂Se₃ by over half.", "Where the asymmetry is near 1, the signs and Vzz's axis say little."], "structure": {"cell": {"a": 10.883, "b": 4.356, "c": 6.961, "beta": 112.6}, "sites": [["Ca", "4i", 0.3659, 0, 0.247], ["Pd", "2a", 0, 0, 0], ["Pd", "4i", 0.1153, 0, 0.4351], ["Sb", "4i", 0.351, 0, 0.7697]], "relaxed_in": "r²SCAN", "starting_structure": "a calculated one from the Alexandria database"}, "values": {"sites": {"Sb": {"isomer_shift_mm_per_s": 1.14, "quadrupole_coupling_mm_per_s": 6.3, "Vzz_1e21_V_per_m2": -14.4, "asymmetry": 0.85, "Vzz_axis": "at 58° to its shortest bond (to Pd)"}}}, "ground_state": {"method": "r²SCAN", "program": "dft", "energy_above_hull_meV_per_atom": 91, "magnetic_order": "none"}, "notes_on_the_results": {"notes": ["By Löwdin's projections, Sb's valence shell holds 1.57 s and 3.72 p electrons, of which the p orbital along the axis of Vzz holds 1.36 electrons, and the two across it 1.18 each on average. These counts move charge from anions to cations, so they compare only between sites with like neighbours, and to about 0.03 electron. In our tests an imbalance of under 0.2 electron followed the gradient poorly. In a few test crystals an s electron was worth about −19 mm/s of shift, and a p electron +1."]}, "run_times": {"this_property": ["r²SCAN single point with electric field gradients, 2 runs (7 atoms): 24 s (1,200 k-points) and 39 s (2,800 k-points) on 16 vCPUs (Intel Xeon).", "r²SCAN single point (7 atoms, 576 k-points): 51 s on 4 vCPUs (Intel Xeon).", "Together these used 20 vCPU-minutes."]}}